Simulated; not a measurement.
{"formula": "Fe4Al13", "space_group": "C2/m", "property": "relaxed structure and ground state", "method": {"name": "optB88-vdW", "program": "VASP 6.6.1", "in_general": "The crystal is relaxed with density functional theory in VASP, a plane-wave PAW code, using optB88-vdW, a nonlocal van der Waals functional, with spin. DFT starts from a learned potential's guess (PET-MAD or PET-OMat) where that lies near the starting structure, and from the starting structure too where the guess goes far. A few collinear magnetic orders are tried wherever a moment survives, and the relaxation keeps the starting symmetry unless such an order lowers it. All this is at 0 K, for perfectly ordered crystals, without zero-point energy, spin–orbit coupling or a Hubbard U. VASP gives the energies, forces and stresses, and our own optimiser moves the atoms and the cell, with the stress corrected for the finite cutoff."}, "values": {"volume_Å3_per_atom": 14.35, "density_g_per_cm3": 3.91, "formation_energy_eV_per_atom": -0.351, "band_gap_eV": 0.0, "magnetic_order": "none"}, "structure": {"cell": {"a": 15.393, "b": 8.032, "c": 12.431, "beta": 107.71}, "sites": [["Fe", "4i", 0.0982, 0, 0.5142], ["Fe", "4i", 0.0986, 0, 0.8766], ["Fe", "4i", 0.4087, 0, 0.5114], ["Fe", "4i", 0.4144, 0, 0.1174], ["Fe", "8j", 0.1796, 0.2912, 0.2218], ["Al", "2a", 0, 0, 0], ["Al", "4h", 0, 0.2497, 0.5], ["Al", "4i", 0.022, 0, 0.6701], ["Al", "4i", 0.1767, 0, 0.2188], ["Al", "4i", 0.1968, 0, 0.728], ["Al", "4i", 0.2582, 0, 0.5343], ["Al", "4i", 0.2622, 0, 0.9679], ["Al", "4i", 0.4115, 0, 0.7109], ["Al", "4i", 0.4261, 0, 0.9196], ["Al", "4i", 0.4348, 0, 0.3267], ["Al", "8j", 0.0074, 0.2336, 0.1701], ["Al", "8j", 0.1317, 0.2121, 0.3899], ["Al", "8j", 0.1368, 0.2196, 0.0219], ["Al", "8j", 0.1783, 0.2798, 0.8345], ["Al", "8j", 0.1855, 0.2811, 0.6109]], "relaxed_in": "optB88-vdW", "starting_structure": "a calculated one from the Materials Project", "before_relaxation": {"space_group": "C2/m", "cell": {"a": 15.302, "b": 7.987, "c": 12.301, "beta": 107.75}, "sites": [["Fe", "4i", 0.0967, 0, 0.5145], ["Fe", "4i", 0.0979, 0, 0.8763], ["Fe", "4i", 0.4092, 0, 0.5121], ["Fe", "4i", 0.4154, 0, 0.118], ["Fe", "8j", 0.1806, 0.2944, 0.2231], ["Al", "2a", 0, 0, 0], ["Al", "4h", 0, 0.251, 0.5], ["Al", "4i", 0.0206, 0, 0.6709], ["Al", "4i", 0.1748, 0, 0.2184], ["Al", "4i", 0.1942, 0, 0.7283], ["Al", "4i", 0.2599, 0, 0.544], ["Al", "4i", 0.263, 0, 0.9627], ["Al", "4i", 0.4147, 0, 0.7135], ["Al", "4i", 0.426, 0, 0.9202], ["Al", "4i", 0.434, 0, 0.3266], ["Al", "8j", 0.0072, 0.2342, 0.1689], ["Al", "8j", 0.1318, 0.2133, 0.3906], ["Al", "8j", 0.1376, 0.2186, 0.0223], ["Al", "8j", 0.1778, 0.2797, 0.8352], ["Al", "8j", 0.1853, 0.2827, 0.6111]]}}, "notes_on_the_results": {"notes": ["Relaxed Fe₄Al₁₃: space group C2/m, 51 atoms in the primitive cell, 14.35 Å³ per atom, 3.91 g/cm³", "Neighbours: Fe1 and Fe3 have 10 Al at 2.40 to 2.78 Å and 1 Fe at 2.91 to 2.94 Å. Fe2 has 10 Al at 2.43 to 2.72 Å. Fe4 has 11 Al at 2.46 to 2.87 Å. Fe5 has 9 Al at 2.34 to 2.61 Å. Al1 has 2 Fe at 2.46 Å and 8 Al (4 at 2.70 and 4 at 2.80 Å). Al2 has 4 Fe (2 at 2.48 and 2 at 2.49 Å) and 8 Al at 2.78 to 2.89 Å. Al3 has 3 Fe (1 at 2.47, 1 at 2.48 and 1 at 2.55 Å) and 7 Al at 2.57 to 2.87 Å. Al4 has 2 Fe at 2.34 Å (178° apart) and 11 Al at 2.93 to 3.21 Å. Al5 and Al9 have 4 Fe at 2.47 to 2.72 Å and 7 Al at 2.53 to 2.84 Å. Al6 and Al7 have 2 Fe at 2.40 to 2.51 Å and 10 Al at 2.69 to 2.94 Å. Al8 has 4 Fe (1 at 2.47, 2 at 2.49 and 1 at 2.87 Å) and 7 Al at 2.54 to 2.69 Å. Al10 has 3 Fe (1 at 2.45, 1 at 2.52 and 1 at 2.63 Å) and 7 Al at 2.55 to 2.89 Å. Al11 has 3 Fe (1 at 2.44, 1 at 2.55 and 1 at 2.57 Å) and 9 Al at 2.68 to 3.12 Å. Al12, Al14 and Al15 have 3 Fe at 2.46 to 2.78 Å and 9 Al at 2.62 to 3.07 Å. Al13 has 3 Fe (1 at 2.44, 1 at 2.46 and 1 at 2.80 Å) and 9 Al at 2.64 to 3.10 Å.", "Formation energy: −0.351 eV per atom, from ferromagnetic bcc Fe (space group Im-3m) and fcc Al (space group Fm-3m).", "Magnetism: no moments. No lower state came from starting with parallel or opposed spins.", "Band gap (optB88-vdW): none, so it is a metal. The density of states at the Fermi level, averaged over about 0.1 eV, is 0.34 per eV per atom."]}, "run_times": {"this_calculation": ["The learned potential PET-OMat, first guess at the structure, which DFT may not use (51 atoms): 12 s on 4 vCPUs (AMD EPYC).", "VASP, optB88-vdW single point, 13 runs (51 atoms): from 6.0 min (48 k-points, light settings) to 21 min (48 k-points, spin-polarised, light settings) on 32 vCPUs, summing to 3.0 h.", "The learned potential PET-OMat, finite-difference Hessian to precondition DFT's relaxation (51 atoms): 20 s on 4 vCPUs (Intel Xeon).", "VASP, optB88-vdW relaxation (51 atoms, 30 k-points, 4 steps): 34 min on 32 vCPUs (AMD EPYC).", "VASP, optB88-vdW single point with band energies (51 atoms, 72 k-points, bands at 77 k-points): 60 min on 32 vCPUs (Intel Xeon).", "Together these used 147 vCPU-hours."]}}